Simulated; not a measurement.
{"formula": "KCd(OCN)3", "space_group": "Pnma", "property": "elastic stiffness", "method": {"name": "r²SCAN, from the stresses under strains of about 1% with the atoms relaxed, at 0 K", "program": "dft", "known_error": "In our tests of r²SCAN on semiconductors and insulators without moments, the bulk modulus was typically 6% from the measured one (167 crystals), and the shear modulus 4%, mostly too high (57)."}, "notes": ["The constants are the independent ones, in Voigt's notation, with x along a and y in the plane of a and b.", "The first three moduli are a polycrystal's, as Hill's means of Reuss's and Voigt's bounds, and they give the sound speeds and the Debye temperature. The hydrostatic bulk modulus is a single crystal's, in the limit of zero pressure. The minimum conductivity is Cahill's estimate of what vibrations alone would carry in the same solid fully disordered, at high temperature, and isn't the crystal's.", "An elastically stable crystal can still have unstable vibrations.", "The remaining notes are on the crystal's structure and ground state.", "The gap in r²SCAN is typically 20 to 30% too narrow, by our tests."], "caution": "Some of these results are doubtful; see the notes after them.", "values": {"bulk_modulus_GPa": 27.6, "shear_modulus_GPa": 6.7, "young_modulus_GPa": 18.6, "poisson_ratio": 0.39, "elastically_stable": true, "elastic_constants_GPa": {"C11": 38.9, "C12": 21.1, "C13": 25.2, "C22": 42.7, "C23": 15.8, "C33": 42.9, "C44": 1.6, "C55": 10.1, "C66": 10.2}, "density_g_per_cm3": 2.73, "hydrostatic_bulk_modulus_GPa": 27.6, "bulk_modulus_bounds_GPa": [27.6, 27.6], "shear_modulus_bounds_GPa": [4.9, 8.5], "universal_anisotropy_index": 3.8, "bulk_over_shear_modulus": 4.12, "young_moduli_along_x_y_z_GPa": [20.3, 31.1, 26.4], "linear_compressibilities_along_x_y_z_per_TPa": [10.3, 13.8, 12.1], "longitudinal_sound_speed_km_per_s": 3.66, "transverse_sound_speed_km_per_s": 1.57, "mean_sound_speed_km_per_s": 1.77, "debye_temperature_K": 212, "minimum_lattice_thermal_conductivity_W_per_m_K": 0.61}, "measured": ["Measured: density 2.65 g/cm³."], "structure": {"cell": {"a": 10.065, "b": 3.68, "c": 18.256}, "sites": [["K", "4c", 0.0732, 0.25, 0.163], ["Cd", "4c", 0.1371, 0.25, 0.5442], ["C", "4c", 0.0794, 0.25, 0.3739], ["C", "4c", 0.1351, 0.25, 0.9717], ["C", "4c", 0.1491, 0.25, 0.7156], ["O", "4c", 0.0377, 0.25, 0.9346], ["O", "4c", 0.0884, 0.25, 0.7719], ["O", "4c", 0.1341, 0.25, 0.3166], ["N", "4c", 0.022, 0.25, 0.432], ["N", "4c", 0.2122, 0.25, 0.6602], ["N", "4c", 0.2323, 0.25, 0.0095]], "relaxed_in": "r²SCAN", "starting_structure": "a calculated one from the Materials Project"}, "ground_state": {"method": "r²SCAN", "program": "dft", "energy_above_hull_meV_per_atom": 63, "magnetic_order": "none"}, "notes_on_the_results": {"notes": ["The crystal is so anisotropic that its polycrystal's shear modulus, and what follows from that, is only a rough guide."]}, "run_times": {"this_property": ["r²SCAN relaxation in a fixed cell for the elastic constants, 7 runs (44 atoms, 36 k-points): from 39 s to 1.7 min (both of those: 6 steps) on 16 vCPUs, summing to 8.2 min."]}}